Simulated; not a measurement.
{"fragment": "Ni(acac)2", "formula": "NiC10H14O4", "covered_by": "acac*, 2 in the cell, or 1.2 a nm²", "abbreviations": {"acac": "acetylacetonate, C5H7O2"}, "face": "NiAl(110)", "about": "Part of a network of reactions for the thermal atomic layer deposition of NiAl on itself. The slab was cut from the crystal at rev-vdW-DF2's lattice (a = 2.881 Å), and is 6.2 Å thick, with its lowest 50% of atoms held and Al and Ni outermost. In rev-vdW-DF2 it had the lowest surface energy of 8 endings of 5 low-index faces that aren't polar, each in its smallest cell, at chemical potentials midway between those of the film's equilibria with its two neighbouring solids. In rev-vdW-DF2's tests of this slab with Cl, CO and an adatom, a finer k-mesh than the energies' moved an energy of adsorption by up to 0.02 eV (1.2%), a wider cell (where the site was the same) by 0.01 eV (1.1%), and more held layers by 0.04 eV (2.9%), where the percentages are of those energies' mean size.", "method": "Plane-wave PAW DFT in our DFT code. rev-vdW-DF2 made the structures and vibrations, from starts that learned potentials proposed, and r²SCAN+rVV10, optB88-vdW and RPBE are single points on those structures. optB88-vdW is close kin to rev-vdW-DF2, so their agreement shows little. RPBE has no dispersion, so it binds large fragments too weakly, to the slab and to each other. A star marks what is adsorbed. Energies are electronic, with no zero-point energy unless they say so. PET-MAD ran with D3 dispersion. The slab is Al56Ni56, with its lowest 56 atoms held, in a cell of 1.64 nm² by 27.5 Å, with a dipole correction. Its k-mesh is 2×2 shifted for structures and 3×3 for energies, which are extrapolated from a Gaussian smearing of 0.2 eV. Each energy had a search for lower electronic states. rev-vdW-DF2's also tested for a magnet, and the other methods have spin only where it found one. In a bond or a structure the slab's atoms are marked (s) and the layer's (l), and z is from the slab's highest atom under the layer alone. Atoms count as bonded within 1.22 times the sum of their covalent radii plus 0.1 Å, and hollows of different stacking aren't told apart. Wavenumbers are with the slab held still, so by the reduced mass the stretch of a bond to one of its atoms is too low, by up to about half where that atom is much the lighter. The layer is held still too, so the stretch of a heavy atom's bond to one of its light atoms can be several times too low. The layer's copies are spectators, and whatever the equation names is added to them. Every structure has that same count, which stay whole on the slab but are arranged anew, and its energy is taken against the layer alone, as its own search arranged it, which needn't be the lowest way. What is added can squeeze the spectators into the rest of a small cell, which can cost more than on a wide face at this coverage. Only a metal atom that is added, bare or in a complex, may bond to spectators, and not if one of its ligands is their like. Any other bond to one counts as another species, and so as another step. Whether such a layer would form, or last at a process's temperature, isn't tested here.", "the_layer_alone_in_rev-vdW-DF2": {"copies_by_their_bonds": {"O to 1 Al (×2)": 2}}, "known_errors": ["Against 9 binding energies of H, O and small molecules on Ru, Rh and Ir, derived from measurements, the mean absolute error was 0.33 eV (29% of the mean size) in rev-vdW-DF2, 0.49 (43%) in r²SCAN+rVV10, 0.33 (29%) in optB88-vdW and 0.29 (25%) in RPBE. In rev-vdW-DF2, all of them were too strong. RPBE's error is mostly that of NH₃ and two alkanes, which it binds too weakly or not at all. In rev-vdW-DF2, 7 differences between them of over 0.2 eV (0.61 on average) were 25% off, and 100% had the right sign. So rev-vdW-DF2 missed our pass mark (0.2 eV and 25%, with differences under 50% off and 85% right in sign). Trends between faces are barely tested. No measured case had a halogen, a precursor or a large ligand, or was on Mo or a compound.", "In all 26 whole reactions that were checked against tabulated enthalpies (of metal halides, carbonyls and RuO₄), all four methods put the way from the gaseous precursor to the film too far uphill, by a mean 1.6 to 1.9 eV a molecule (47% to 57% of the mean size). Their spread doesn't show this error, and how it's shared among the steps is unknown.", "That check is of clean faces. Among spectators only two values were checked, water's binding among O on Ru and CO's barrier to burning among O on Rh (with 0.44 of a layer, against the measured 0.5), and the mean absolute error was 0.18 eV (20% of the mean size) in rev-vdW-DF2, 0.33 (37%) in r²SCAN+rVV10, 0.18 (21%) in optB88-vdW and 0.27 (30%) in RPBE. These are too few for a pass.", "A lower arrangement may exist. A fragment that is no step's reactant has seldom had such a start.", "Of 161 random states and tops on covered faces, a search twice as long from another seed found one lower by over 0.1 eV for 29 (18%), by 1.12 eV at most, and only a higher one for 25. It found one for 1 of the 2 that had none.", "In 14 random cases with no spin in the narrower cells, VASP's r²SCAN+rVV10 gave the saddles' heights over their two ends within 0.008 eV of this program's on average (1.0% of their mean size), and 0.04 eV at worst."], "search": "The learned potential PET-MAD relaxed 56 starts, and then 40 changes to the lowest. The starts brought the free molecule down onto the layer or into a hole in it, or took its poses from the clean face, so a lower form may lie behind a barrier. Another learned potential relaxed the lowest again. DFT relaxed 6 of the proposed structures. The given state is from one that was taken from the path of a step.", "reaction": "Ni(acac)2(g) → Ni(acac)2*", "its_energy_eV": {"covered": {"rev-vdW-DF2": -2.22, "r²SCAN+rVV10": -2.39, "optB88-vdW": -2.41, "RPBE": 1.28, "range": "3.69 eV, 178% of their mean size (0.19 eV without RPBE)", "signs": "differ, but only by RPBE's"}, "clean": {"rev-vdW-DF2": -1.77, "r²SCAN+rVV10": -2.35, "optB88-vdW": -2.03, "RPBE": 0.06}}, "rise_from_the_clean_face_eV": {"rev-vdW-DF2": -0.45, "r²SCAN+rVV10": -0.05, "optB88-vdW": -0.38, "RPBE": 1.21, "range": "1.66 eV, 318% of their mean size (0.40 eV without RPBE)", "signs": "differ, but only by RPBE's"}, "entrance": "PET-MAD pressed the molecule through the layer onto the slab and lifted it off in several ways, and DFT relaxed only the highest point of the lowest one or two, with the height of its centre held and springs that keep its bonds from stretching far, which can raise it. A point whose layer then moved by over 0.8 Å is passed over, so the easiest way in may be lower. It lay 5.7 Å from the slab, and at -0.16 eV against the free molecule in rev-vdW-DF2. So no clear barrier over the gas was seen, but the potential may hide one further in. The layer moved by up to 0.3 Å in that relaxation, so a point further in may lie higher.", "in_rev-vdW-DF2": {"bonded": "Ni to 2 Al and 2 Ni; O to 1 Al; O to 1 Al and 1 Ni (×2)", "bonded_on_the_clean_face": "Ni to 2 Al and 2 Ni; O to 1 Al (×2)", "bonds_to_the_slab_Å": {"Ni1–Al(s)": [2.39, 2.97], "Ni1–Ni(s)": [2.5, 2.61], "O15–Al(s)": [1.9], "O21–Al(s)": [1.87], "O21–Ni(s)": [2.06], "O29–Al(s)": [1.91], "O29–Ni(s)": [2.16]}, "own_bonds_Å": {"C2–C6": 1.51, "Ni1–O7": 2.06, "C6–O7": 1.26, "C6–C8": 1.43, "C8–C10": 1.38, "C10–C11": 1.5, "Ni1–O15": 2.12, "C10–O15": 1.32, "Ni1–C20": 2.08, "C16–C20": 1.51, "C20–O21": 1.4, "Ni1–C22": 2.11, "C20–C22": 1.45, "C22–C24": 1.4, "C24–C25": 1.49, "C24–O29": 1.33}, "bader_charge_e": -2.2, "bader_charges_e": {"Ni1": 0.15, "C2": 0.0, "C6": 0.84, "O7": -1.12, "C8": -0.06, "C10": 0.65, "C11": 0.0, "O15": -1.32, "C16": 0.02, "C20": 0.39, "O21": -1.3, "C22": -0.1, "C24": 0.63, "C25": 0.02, "O29": -1.3}, "work_function_eV": {"the_layer_alone": 3.7, "with_it": 3.33}, "to_the_nearest_spectators_Å": ["H26–H(l) 1.94", "H3–H(l) 2.42"], "structure_Å": "Ni1 0.00 0.00 1.60; C2 -1.63 -1.45 5.36; H3 -2.53 -0.84 5.22; H4 -1.92 -2.49 5.60; H5 -1.05 -1.06 6.21; C6 -0.77 -1.41 4.11; O7 -1.16 -0.68 3.16; C8 0.43 -2.18 4.13; H9 0.65 -2.73 5.05; C10 1.31 -2.36 3.08; C11 2.49 -3.28 3.19; H12 2.57 -3.71 4.20; H13 2.40 -4.08 2.44; H14 3.42 -2.74 2.93; O15 1.16 -1.75 1.93; C16 -1.54 2.26 2.91; H17 -2.39 2.32 2.21; H18 -1.75 1.50 3.66; H19 -1.44 3.25 3.40; C20 -0.26 1.98 2.16; O21 0.00 2.97 1.22; C22 0.88 1.44 2.87; H23 0.71 0.98 3.85; C24 2.21 1.53 2.44; C25 3.28 0.73 3.10; H26 4.21 1.30 3.22; H27 2.95 0.34 4.07; H28 3.53 -0.13 2.45; O29 2.57 2.26 1.39; Al(s) -1.01 1.10 -0.26; Al(s) 1.38 -2.15 0.08; Ni(s) 1.31 0.23 -0.51; Ni(s) -1.01 -1.34 -0.40; Al(s) 1.40 2.85 -0.01; Ni(s) -1.13 3.70 -0.34; Ni(s) 3.85 1.96 -0.32; H(l) 5.03 3.04 3.07; H(l) -4.06 -1.82 3.61"}, "run_times": ["a search for a fragment's layers with the learned potential PET-MAD (224 atoms): 5,037 s on 16 vCPUs (AMD EPYC).", "anneals by molecular dynamics, and relaxations with a learned potential, and not DFT (140 atoms): 104 s on one shared H100.", "relaxations with a learned potential, and not DFT, 2 runs (140 to 169 atoms): 3 to 4 s each on one shared H100.", "rev-vdW-DF2 relaxation of a slab in our DFT code, 10 runs (140 to 169 atoms): 258 to 5,194 s each on 16 vCPUs (AMD EPYC, Intel Xeon).", "rev-vdW-DF2 single point on a slab in our DFT code, with a search for lower electronic states, 4 runs (140 to 169 atoms): 72 to 671 s each on 16 vCPUs (AMD EPYC, Intel Xeon).", "a search for a fragment's poses with the learned potential PET-MAD (141 atoms): 1,424 s on 16 vCPUs (AMD EPYC).", "a search for a fragment's poses among spectators with the learned potential PET-MAD (169 atoms): 5,218 s on 16 vCPUs (Intel Xeon).", "r²SCAN+rVV10 single point on a slab in our DFT code, with a search for lower electronic states, 4 runs (140 to 169 atoms): 328 to 542 s each on 16 vCPUs (AMD EPYC, Intel Xeon).", "optB88-vdW single point on a slab in our DFT code, with a search for lower electronic states, 4 runs (140 to 169 atoms): 90 to 279 s each on 16 vCPUs (AMD EPYC, Intel Xeon).", "RPBE single point on a slab in our DFT code, with a search for lower electronic states, 4 runs (140 to 169 atoms): 65 to 179 s each on 16 vCPUs (AMD EPYC, Intel Xeon).", "rev-vdW-DF2 force constants of an adsorbate by finite differences in our DFT code, 5 runs (169 atoms): 1,710 to 4,181 s each on 16 vCPUs (Intel Xeon).", "rev-vdW-DF2 relaxation with a molecule's height held in our DFT code, with the learned potential PET-MAD choosing the steps, 2 runs (169 atoms): 586 to 598 s each on 16 vCPUs (AMD EPYC, Intel Xeon).", "a run of our DFT code that needed more memory, 2 runs (140 to 169 atoms): 274 to 313 s each on 16 vCPUs (AMD EPYC).", "rev-vdW-DF2 single point on a slab in our DFT code, with a search for lower electronic states, 2 runs (140 to 169 atoms): 281 to 623 s each on 32 vCPUs (AMD EPYC, Intel Xeon)."]}